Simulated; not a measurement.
{"formula": "TiPt2Cu", "space_group": "I4/mmm", "property": "optical response and colour of a metal", "method": {"name": "r²SCAN", "program": "dft", "known_error": "In our tests on 21 metals, its reflectance near 633 nm missed the measured one by 4 percentage points in the median, but by 19 to 28 in copper, TiN and AuAl₂, and in an earlier test by 38 in VN."}, "notes": ["The spectrum is that of independent particles, without local fields or spin–orbit coupling. The free electrons' damping isn't calculated, but taken as 0.1 eV. The transitions between bands are smeared by 0.1 eV, and their lifetimes, which would smooth peaks and dips, are left out.", "A reflectance is a flat surface's at normal incidence, and the colour is that of its mirror reflection in daylight. They and ε are means over polarisations. The film is free-standing and has that mean ε, and the sunlight is AM1.5G. The sphere is far smaller than the wavelength, and a value for a range is a mean over photon energy. The dip is the lowest clear local minimum from 390 to 750 nm, and its place is only rough.", "r²SCAN puts the filled d bands of Cu too high, so any transitions from them begin too low, in a true metal by some tenths of an eV.", "The lowest plasmon is taken as the first energy at which ε₁ rises through zero with an ε₂ under 2, or under 5 if that zero is sharp. The strongest peak of energy loss can lie far higher. Over 8 eV ε₁ often grazes zero, so the plasmon can be many eV wide, and another zero could have counted. Its energy hasn't been tested against measurement."], "caution": "The crystal's structure or ground state is in some doubt; see the notes after the results.", "values": {"unscreened_plasma_energy_of_free_electrons_eV": 4.83, "least_unscreened_plasma_energy_over_polarisations_eV": 3.96, "polarisation_of_plasmon_and_onset": "along c", "lowest_plasmon_eV": 20.72, "interband_onset_eV": null, "reflectance_percent": {"450 nm": 55, "550 nm": 58, "633 nm": 55, "650 nm": 54}, "permittivity_at_633_nm": {"ε1": 13, "ε2": 30}, "dip_in_reflectance": {"wavelength_nm": 700, "reflectance_percent": 53}, "interband_ε2": {"0.5 eV": 3.7, "0.75 eV": 7.3, "1 eV": 15, "1.25 eV": 27, "1.5 eV": 30, "2 eV": 30, "3 eV": 24, "5 eV": 6.8}, "colour_CIELAB": {"L*": 80, "a*": -2, "b*": 1, "C*": 2}, "sunlight_absorbed_by_an_opaque_piece_percent": 43, "daylight_through_a_10_nm_film_percent": 14, "width_of_hyperbolic_range_eV": 0.22, "absorption_of_a_small_sphere_in_water_um2_per_um3": {"400 to 700 nm": 8.4, "700 to 1350 nm": 3.9}, "mean_interband_ε2_from_800_to_2500_nm": 17}, "structure": {"cell": {"a": 3.921, "c": 7.404}, "sites": [["Ti", "2a", 0, 0, 0], ["Pt", "4d", 0, 0.5, 0.25], ["Cu", "2b", 0, 0, 0.5]], "relaxed_in": "r²SCAN", "starting_structure": "a calculated one from the Alexandria database"}, "ground_state": {"method": "r²SCAN", "program": "dft", "energy_above_hull_meV_per_atom": 0, "magnetic_order": "none"}, "notes_on_the_results": {"notes": ["The free electrons' plasma energy is 4.83 eV (4.0 across c and 6.2 along c). The plasmon is given for light polarised along c, where the crystal conducts best. That polarisation's ε₁ first rises through zero at 1.06 eV, but with an ε₂ of 13 that is too damped to count as a plasmon. The lowest zero that is sharp, or has little loss, is the plasmon at 20.72 eV.", "Up to 8 eV, the mean ε₂ of the transitions between bands has local peaks of 30 at 2.1 eV and 30 at 3.4 eV. For light polarised along c, the ε₂ of the transitions between bands is already over 1 at 0.3 eV, the lowest energy that is looked at, so no onset is given. A clear window, in which it stays under 1 just above the plasmon, is looked for only where the plasmon lies under 5 eV.", "At 633 nm, by axis, ε is 13 + 37i across c and 15 + 17i along c. Depending on the polarisation, it reflects 60% across c and 46% along c, a contrast of 13 points by the unrounded values.", "The absorption of a small sphere of it in water has no strong, clear peak between 0.5 and 5 eV, but rises to 72 μm² per μm³ by 5 eV. The sphere's plasmon needs ε₁ near −3.5 and a small ε₂.", "From 0.71 eV to 0.93 eV the crystal is hyperbolic: ε₁ is negative for one polarisation and positive for another, and in both larger in size than ε₂. The loss matters least at 0.86 eV, where ε is 25 + 15i across c and −20 + 11i along c. Its lower end is set by the positive ε₁, and just beyond it ε is 12 + 12i across c. Its upper end is set by the negative ε₁, and just beyond it ε is −11 + 11i along c.", "The remaining notes are on the crystal's structure and ground state.", "Learned potentials relaxed some other structures of this formula and put them higher, and DFT didn't calculate them, so one may still be lower."]}, "run_times": {"this_property": ["r²SCAN single point with independent-particle optics (4 atoms, 1,024 k-points, 34 empty bands): 5.6 min on 4 vCPUs (AMD EPYC)."]}}